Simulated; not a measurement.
{"formula": "Sr4Nb3VO12", "space_group": "Im-3m", "property": "altermagnetism and spin splitting", "method": {"name": "r²SCAN+U (U = 1 eV on V)", "program": "dft", "known_error": "Its classing of a given order agreed with a second analysis for all 137 antiferromagnets in our tests, so it is as sure as the calculated order and structure."}, "notes": ["These values belong to the calculated collinear order, which may well not be the real one, and another order would have others.", "In the calculated order, spins are opposed in all of the V–V pairs at 6.95 Å and in none at 8.02 Å. The real crystal's pattern can be another.", "The remaining notes are on the crystal's structure and ground state.", "r²SCAN+U can choose the wrong magnetic order, or give one to a crystal that really has none."], "caution": "The crystal's structure or ground state is in some doubt; see the notes after the results.", "values": {"is_altermagnet": false, "largest_spin_moment_within_a_sphere_μB": 1.8}, "structure": {"cell": {"a": 8.025}, "sites": [["Sr", "8c", 0.25, 0.25, 0.25], ["Nb", "6b", 0, 0.5, 0.5], ["V", "2a", 0, 0, 0], ["O", "12d", 0.25, 0, 0.5], ["O", "12e", 0.2548, 0, 0]], "relaxed_in": "r²SCAN+U (U = 1 eV on V)", "starting_structure": "a calculated one from the Alexandria database"}, "ground_state": {"method": "r²SCAN+U", "program": "dft", "energy_above_hull_meV_per_atom": 0, "magnetic_order": "antiferromagnetic", "kind_of_order_is_decided_in_this_method": false}, "notes_on_the_results": {"notes": ["It isn't an altermagnet, since a translation takes one spin's atoms to the other's, which makes the two spins' bands the same at every k-point. None of the orders that were searched is one.", "The remaining notes are on the crystal's structure and ground state.", "The magnetic order is undecided, since the lowest states are too close to rank with confidence.", "The V ions lie on a symmetry axis and, by a rough count from the net moment, may have their d level partly filled. Uniform strains that split it led to no clearly lower state, but no run started from a Jahn–Teller distortion that alternates from ion to ion. So r²SCAN+U could have missed a gap that needs such a distortion, or an order of the orbitals or charges.", "The crystal comes out as a metal with its U, which suits insulators: a U favours moments, and an order of charges or orbitals that would open a gap can be missed."]}}